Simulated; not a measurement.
{"material": "amorphous Sn₅₀In₁₈Si₁₈Ga₁₄ oxide", "family": "amorphous oxide semiconductors", "design": {"base": "Sn", "second": "In", "second_percent": 18, "third": "Ga", "third_percent": 14, "fourth": "Si", "fourth_percent": 18}, "nominal_atomic_percent": {"Ga": 4.93, "In": 6.34, "O": 64.79, "Si": 6.34, "Sn": 17.61}, "method": "One cell of this glass, which learned potentials quenched from the melt and DFT then relaxed. One cell's values scatter about the glass's. Springs kept the hot anions from pairing. So fast a quench leaves more disorder than a real glass has, and the composition may really crystallise or unmix. VASP then calculated the cells in r²SCAN+rVV10 at one k-point, without spin. A cell counts as relaxed if no force is over 0.15 eV/Å. A learned potential proposes how the ions follow a strain or a field, and directions in which it slides are pinned. That can leave one cell's modulus a fifth too high. The moduli are Voigt's averages, an upper bound. Neighbours are counted within 1.32 times the cation's usual distance to its three nearest anions, and their means are over the cations. The mean bond length averages each kind of bond's median. The formation energy is from the elements' crystals and molecules, whose runs had their own cutoff and k-meshes, with no correction. The electrons' responses are plain r²SCAN's. The spectrum is of independent electrons on a finer mesh, with the empty bands raised by HSE06's shift. Tauc's line is fitted where α is 30,000 to 200,000 per cm, and no gap is given where it ends well below the cells' lowest transitions. The index is at 633 nm, from ε∞ in a finite field, with that spectrum's dispersion.", "check_against_measurements": {"summary": "Against measurements on dense films and bulk glasses of oxides and oxynitrides, this method's mean error, and its root-mean-square error in a change, were: density 1% low and 5% (45 cases); Young's modulus 18% low and 21% (29 cases); index 1% high and 3% (34 cases); dielectric constant κ 3% low and 37% (76 cases); Tauc gap 13% low and 23% (31 cases, and 1 with no value). Over amorphous materials of all sorts, they were 1% high and 2% for 50 bond lengths, and 1% high and 13% for 53 coordination numbers. No formation energy or thermal conductivity was compared.", "properties": {"density": {"bar": "met", "least_change_taken_as_resolved": "12%"}, "Young's modulus": {"bar": "missed, with an error in a change of 21% (23% among films), against a bar of 11% and 64% for predicting no change", "least_change_taken_as_resolved": "26%"}, "refractive index": {"bar": "missed, with an error in a change of 4.1% among films, against a bar of 3.5% and 19% for predicting no change", "least_change_taken_as_resolved": "7%"}, "dielectric constant κ": {"bar": "missed, with an error in a change of 37% (45% among films), against a bar of 15% and 90% for predicting no change", "least_change_taken_as_resolved": "57%"}, "mean bond length": {"bar": "missed, with an error in a change of 2.7% among films, against a bar of 2% and 22% for predicting no change", "least_change_taken_as_resolved": "4%"}, "mean coordination number": {"bar": "missed, with an error in a change of 13% (15% among films), against a bar of 10% and 69% for predicting no change", "least_change_taken_as_resolved": "17%"}}}, "atoms_in_the_cell": {"Ga": 6, "In": 6, "O": 64, "Si": 6, "Sn": 17}, "density_g_per_cm3": 5.793, "youngs_modulus_gpa": 125.519, "mean_coordination": 5.457, "mean_bond_length_angstrom": 2.005, "formation_energy_ev_per_atom": -2.017, "bulk_modulus_gpa": 89.007, "shear_modulus_gpa": 49.614, "failures": [], "structure_from_the_learned_potential": {"cubic_cell_side_angstrom": 10.773, "positions_angstrom": {"Ga": [[8.329, 3.348, 4.625], [4.509, 10.568, 10.692], [9.955, 0.866, 5.591], [4.52, 1.107, 8.138], [4.721, 7.434, 7.438], [0.441, 3.598, 6.786]], "In": [[1.804, 1.153, 0.02], [6.556, 9.683, 8.252], [4.362, 3.522, 10.236], [3.915, 3.837, 6.988], [0.149, 6.769, 3.09], [7.702, 10.554, 3.782]], "O": [[3.392, 1.797, 6.885], [9.367, 6.769, 1.673], [10.373, 0.559, 10.681], [2.962, 4.462, 8.779], [7.156, 4.749, 3.861], [7.428, 9.007, 2.542], [8.08, 0.69, 1.18], [2.963, 6.118, 0.142], [6.711, 5.893, 1.602], [0.13, 5.355, 7.801], [8.629, 9.841, 8.226], [6.278, 0.051, 10.25], [0.53, 5.543, 10.535], [1.675, 0.092, 1.893], [6.4, 2.653, 0.43], [0.801, 6.531, 5.036], [0.048, 2.015, 2.422], [8.524, 3.375, 2.592], [5.561, 10.485, 4.12], [7.787, 6.177, 6.669], [0.217, 4.555, 2.377], [0.619, 0.116, 4.359], [5.611, 8.764, 6.49], [8.13, 1.61, 9.443], [9.776, 4.195, 5.574], [2.329, 3.096, 0.535], [4.572, 8.19, 1.269], [6.206, 0.756, 7.353], [6.116, 7.726, 8.858], [5.363, 5.644, 7.317], [0.872, 7.955, 9.347], [9.111, 6.864, 4.262], [8.893, 6.304, 9.661], [2.039, 4.344, 6.148], [2.422, 5.96, 2.915], [3.069, 8.887, 3.686], [2.607, 9.797, 6.554], [5.658, 5.306, 9.96], [6.951, 3.457, 5.966], [8.689, 1.514, 4.385], [3.853, 1.465, 9.975], [6.059, 7.126, 4.214], [9.056, 9.097, 0.087], [0.045, 2.883, 8.569], [8.019, 4.138, 8.591], [3.364, 1.205, 4.038], [4.336, 10.062, 8.713], [9.932, 10.296, 2.365], [10.675, 10.446, 6.994], [5.783, 2.077, 3.082], [4.552, 4.431, 1.486], [4.4, 4.592, 5.013], [3.148, 7.551, 8.374], [9.735, 3.326, 0.327], [9.024, 1.684, 7.06], [8.747, 9.87, 5.496], [2.776, 9.75, 10.649], [0.704, 1.983, 5.924], [4.344, 0.132, 1.779], [9.971, 7.892, 7.002], [5.34, 2.941, 8.361], [0.976, 7.966, 1.538], [1.361, 0.432, 8.876], [3.745, 7.176, 5.719]], "Si": [[9.432, 9.364, 6.879], [0.409, 0.484, 2.808], [7.196, 1.314, 10.741], [9.338, 10.46, 0.85], [9.987, 3.327, 1.9], [4.709, 0.853, 3.211]], "Sn": [[9.84, 4.443, 9.469], [6.415, 3.789, 2.172], [10.221, 7.499, 0.004], [7.262, 2.453, 7.677], [10.075, 0.903, 8.65], [2.667, 5.738, 4.88], [1.975, 4.815, 1.346], [2.249, 0.717, 5.615], [1.89, 6.125, 9.063], [4.754, 8.647, 4.687], [7.088, 5.965, 8.655], [6.212, 5.438, 5.469], [2.308, 9.434, 8.539], [7.697, 7.114, 2.868], [2.734, 8.998, 1.758], [4.933, 6.361, 0.705], [9.775, 6.195, 6.073]]}}, "structure_relaxed_by_dft": {"cubic_cell_side_angstrom": 10.737, "positions_angstrom": {"Ga": [[8.297, 3.343, 4.596], [4.506, 10.484, 10.67], [9.924, 0.853, 5.558], [4.505, 1.087, 8.117], [4.71, 7.412, 7.443], [0.448, 3.582, 6.766]], "In": [[1.804, 1.149, 0.015], [6.552, 9.642, 8.251], [4.338, 3.498, 10.201], [3.913, 3.817, 6.952], [0.138, 6.743, 3.084], [7.659, 10.517, 3.77]], "O": [[3.382, 1.783, 6.852], [9.318, 6.718, 1.668], [10.348, 0.516, 10.643], [2.952, 4.442, 8.744], [7.139, 4.786, 3.832], [7.39, 8.976, 2.528], [8.058, 0.698, 1.193], [2.948, 6.125, 0.135], [6.681, 5.894, 1.566], [0.135, 5.332, 7.782], [8.621, 9.828, 8.204], [6.274, 0.053, 10.214], [0.531, 5.508, 10.512], [1.675, 0.084, 1.891], [6.379, 2.664, 0.431], [0.802, 6.535, 5.036], [0.044, 2.0, 2.44], [8.483, 3.367, 2.579], [5.522, 10.473, 4.134], [7.759, 6.15, 6.648], [0.228, 4.537, 2.385], [0.624, 0.076, 4.352], [5.635, 8.723, 6.486], [8.119, 1.611, 9.412], [9.742, 4.181, 5.555], [2.329, 3.083, 0.549], [4.549, 8.224, 1.164], [6.196, 0.734, 7.321], [6.104, 7.687, 8.878], [5.343, 5.615, 7.3], [0.846, 7.929, 9.307], [9.074, 6.871, 4.26], [8.858, 6.269, 9.632], [2.04, 4.334, 6.121], [2.415, 5.963, 2.907], [3.062, 8.838, 3.658], [2.645, 9.747, 6.51], [5.639, 5.263, 9.917], [6.912, 3.446, 5.925], [8.649, 1.503, 4.357], [3.85, 1.443, 9.95], [6.009, 7.121, 4.193], [8.989, 9.049, 0.089], [0.063, 2.861, 8.553], [8.0, 4.108, 8.549], [3.327, 1.237, 4.013], [4.327, 9.992, 8.687], [9.898, 10.238, 2.368], [10.663, 10.395, 6.966], [5.769, 2.1, 3.092], [4.513, 4.453, 1.494], [4.385, 4.588, 4.969], [3.126, 7.517, 8.353], [9.712, 3.297, 0.331], [9.008, 1.687, 7.025], [8.727, 9.818, 5.465], [2.726, 9.728, 10.6], [0.708, 1.977, 5.886], [4.34, 0.157, 1.777], [9.924, 7.845, 7.019], [5.326, 2.926, 8.327], [0.952, 7.931, 1.524], [1.375, 0.453, 8.816], [3.722, 7.163, 5.724]], "Si": [[9.411, 9.323, 6.855], [0.41, 0.467, 2.807], [7.181, 1.323, 10.711], [9.295, 10.407, 0.856], [9.956, 3.312, 1.906], [4.684, 0.879, 3.207]], "Sn": [[9.808, 4.411, 9.443], [6.375, 3.806, 2.163], [10.171, 7.465, 0.003], [7.234, 2.434, 7.631], [10.047, 0.894, 8.617], [2.656, 5.738, 4.866], [1.984, 4.809, 1.346], [2.241, 0.707, 5.593], [1.866, 6.097, 9.025], [4.723, 8.644, 4.708], [7.069, 5.927, 8.623], [6.18, 5.44, 5.446], [2.287, 9.396, 8.503], [7.658, 7.084, 2.864], [2.7, 8.958, 1.736], [4.926, 6.377, 0.651], [9.742, 6.174, 6.051]]}}, "run_times": ["melt and quench on the learned potential PET-MAD-S 1.6 (with VASP's single points, to correct its pressure), 6 runs (97 to 102 atoms): 2,735 to 6,158 s each on 16 vCPUs (AMD EPYC, Intel Xeon).", "r²SCAN+rVV10 relaxation in VASP, 6 runs (97 to 102 atoms): 926 to 7,382 s each on 16 vCPUs (AMD EPYC, Intel Xeon).", "r²SCAN response to a field in VASP, 4 runs (97 to 102 atoms): 1,293 to 2,730 s each on 16 vCPUs (AMD EPYC, Intel Xeon).", "r²SCAN response to a field in VASP (again, by damped steps, as the Born charges had missed their sum rule) (102 atoms): 4,028 s on 16 vCPUs (AMD EPYC).", "r²SCAN+rVV10 force constants in VASP, 4 runs (97 to 102 atoms): 1,383 to 2,164 s each on 16 vCPUs (AMD EPYC).", "r²SCAN+rVV10 elastic constants in VASP, 6 runs (97 to 102 atoms): 2,236 to 3,947 s each on 16 vCPUs (AMD EPYC, Intel Xeon).", "HSE06 levels in VASP, 4 runs (97 to 102 atoms): 219 to 335 s each on 16 vCPUs (AMD EPYC, Intel Xeon).", "r²SCAN optical spectrum in VASP, 4 runs (97 to 102 atoms): 1,297 to 2,766 s each on 16 vCPUs (AMD EPYC, Intel Xeon)."]}